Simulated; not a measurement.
{"material": "amorphous Zn₀.₇Ti₀.₃O₁.₃ on GaN", "family": "amorphous insulators on GaN and silicon carbide", "design": {"channel": "GaN", "host": "Zn", "guest": "Ti", "share": 0.3, "nitrogen": 0}, "what": "one cell of amorphous Zn₀.₇Ti₀.₃O₁.₃", "formula": "Ti16Zn38O70", "method": "Quenched from the melt with the learned potential PET-MAD, which also gave the vibrations, and relaxed with its cell in r²SCAN (our DFT code). The gap with vibrations is from one snapshot, so its difference from the gap at rest is noisy. A gap is at Γ. It passes over one filled level for every 20 anions, and up to as many empty ones that are spread over fewer than ten atoms. The optical permittivity is from r²SCAN in VASP.", "check_against_measurements": {"summary": "Barriers for holes were compared with 18 photoemission values from three groups, mostly of simple oxides on GaN. A change of insulator within one group's values was 0.63 eV off, against 1.03 eV for predicting no change, but among the metal oxides alone it was hardly better than predicting no change. Barriers for electrons failed the same check (1.6 eV off, no better than no change), and oxynitrides, the interface's own dipole and the other properties are unchecked.", "properties": {"barrier for holes": {"bar": "missed, with an error in a change of 0.63 eV, where 0.5 was allowed and predicting no change gives 1.03", "least_change_taken_as_resolved": "0.65 eV"}}, "failed": {"barrier for electrons": "an error in a change of 1.63 eV, against a bar of 0.50 and 1.60 for predicting no change"}}, "known_limit": "Against 12 measured cases on GaN and SiC, ten of this method's conduction edges were within about 0.8 eV, as often high as low. MgO's was about 3 eV too low, and that of an oxide of Al and Ti 1.5 eV too high. So a change in the barrier for electrons between insulators was no better than predicting none.", "caveats": ["By our own rule, a cell is partly crystallised if its cations' strongest Bragg peak is over half a perfect crystal's. Glassy ones have 0.15 to 0.4 of it, and some lie between.", "The hybrid's gaps of these glasses can miss those of real films by about 2 eV either way. Silica's is 9.9 eV against a measured 8.9 (Afanas'ev and Stesmans, 2000), and MgO's barriers on GaN are 2.3 eV for holes and 0.1 for electrons, against a measured 1.2 and 2.8 (Supardan and colleagues, 2019)."], "quench_ps": 15.6, "partly_crystallised": false, "density_g_cm3": 4.792, "optical_permittivity_zz": 4.25, "gap_ev": {"r2scan": 2.779, "hse06": 3.993, "dielectric_dependent_pbe0": 4.587, "dielectric_dependent_pbe0_with_vibrations": 4.449}, "cations": {"Ti": {"anions_around": 5.25, "median_bond_angstrom": 1.92}, "Zn": {"anions_around": 4.053, "median_bond_angstrom": 1.989}}, "largest_force_left_ev_angstrom": 0.042, "structure_from_learned_potential": {"lattice_angstrom": [[11.484, 0.0, 0.0], [0.0, 11.484, 0.0], [0.0, 0.0, 11.484]], "sites_fractional": [["O", 0.3268, 0.8935, 0.8362], ["O", 0.4104, 0.1204, 0.4878], ["O", 0.9004, 0.9046, 0.9515], ["O", 0.649, 0.9198, 0.1243], ["Ti", 0.6853, 0.7365, 0.1383], ["O", 0.222, 0.5748, 0.9381], ["Zn", 0.8429, 0.8678, 0.3491], ["O", 0.749, 0.7349, 0.766], ["Ti", 0.2926, 0.4334, 0.9899], ["O", 0.9923, 0.9261, 0.2859], ["O", 0.3886, 0.5419, 0.58], ["O", 0.4245, 0.5665, 0.3118], ["Zn", 0.5486, 0.6102, 0.5856], ["O", 0.4297, 0.7149, 0.9204], ["Ti", 0.7195, 0.2222, 0.3891], ["O", 0.7475, 0.574, 0.1632], ["Ti", 0.5754, 0.7263, 0.8241], ["Ti", 0.109, 0.8444, 0.357], ["Ti", 0.2373, 0.9847, 0.9366], ["Ti", 0.1429, 0.9424, 0.6346], ["Zn", 0.7936, 0.4628, 0.0425], ["Zn", 0.8154, 0.619, 0.5066], ["Zn", 0.9683, 0.9502, 0.1109], ["Zn", 0.0212, 0.1966, 0.4502], ["O", 0.2803, 0.7221, 0.1777], ["Zn", 0.4196, 0.6783, 0.0832], ["Zn", 0.193, 0.3456, 0.2703], ["O", 0.3166, 0.7431, 0.4305], ["Ti", 0.2746, 0.7323, 0.8708], ["O", 0.9309, 0.3322, 0.0631], ["O", 0.0234, 0.6809, 0.8442], ["Zn", 0.9531, 0.4154, 0.6798], ["O", 0.7907, 0.3801, 0.7368], ["O", 0.1484, 0.0237, 0.7838], ["Zn", 0.6427, 0.8595, 0.5109], ["O", 0.2307, 0.2618, 0.715], ["Zn", 0.7561, 0.5514, 0.7736], ["Ti", 0.5189, 0.1521, 0.5987], ["O", 0.1751, 0.8213, 0.9617], ["O", 0.7416, 0.11, 0.8839], ["O", 0.4916, 0.7428, 0.6878], ["O", 0.8195, 0.9964, 0.6846], ["Zn", 0.0378, 0.8511, 0.8717], ["Zn", 0.5241, 0.9241, 0.005], ["O", 0.5764, 0.8965, 0.852], ["O", 0.8297, 0.7867, 0.1982], ["O", 0.8696, 0.0953, 0.1215], ["O", 0.223, 0.9544, 0.3194], ["O", 0.0899, 0.8431, 0.5075], ["O", 0.8597, 0.5708, 0.9338], ["O", 0.6745, 0.1744, 0.5434], ["Ti", 0.4522, 0.7271, 0.3482], ["Zn", 0.7231, 0.0489, 0.041], ["O", 0.0165, 0.8507, 0.7045], ["O", 0.5816, 0.4003, 0.2298], ["O", 0.3961, 0.3883, 0.8571], ["O", 0.2499, 0.4702, 0.1583], ["Zn", 0.4388, 0.9355, 0.7183], ["O", 0.3525, 0.348, 0.335], ["Zn", 0.663, 0.0102, 0.7626], ["O", 0.4562, 0.9016, 0.3224], ["Zn", 0.6756, 0.377, 0.6031], ["Zn", 0.1675, 0.0854, 0.2127], ["Zn", 0.0636, 0.6824, 0.6741], ["O", 0.9763, 0.5676, 0.5923], ["Zn", 0.0328, 0.2947, 0.9311], ["Zn", 0.3504, 0.9647, 0.4455], ["O", 0.3704, 0.9603, 0.0569], ["Ti", 0.0314, 0.5581, 0.933], ["O", 0.5932, 0.163, 0.301], ["O", 0.7848, 0.2923, 0.2353], ["O", 0.8108, 0.7872, 0.5043], ["O", 0.4014, 0.3106, 0.0879], ["O", 0.4718, 0.1148, 0.7472], ["O", 0.5732, 0.9752, 0.6128], ["O", 0.3328, 0.131, 0.2187], ["Zn", 0.4073, 0.4261, 0.6953], ["O", 0.0431, 0.5909, 0.1067], ["Zn", 0.5435, 0.45, 0.9366], ["Zn", 0.5979, 0.9893, 0.2739], ["Zn", 0.0306, 0.5464, 0.4346], ["Zn", 0.752, 0.2725, 0.8559], ["O", 0.5167, 0.3152, 0.6275], ["O", 0.1665, 0.4969, 0.3584], ["O", 0.6687, 0.7267, 0.9863], ["Ti", 0.1719, 0.6055, 0.2055], ["Zn", 0.6285, 0.2687, 0.1334], ["O", 0.8674, 0.1537, 0.4067], ["Ti", 0.0997, 0.1891, 0.6955], ["O", 0.6994, 0.5486, 0.6024], ["O", 0.9855, 0.1873, 0.8157], ["Ti", 0.4002, 0.1517, 0.076], ["O", 0.0246, 0.2915, 0.5896], ["O", 0.0283, 0.4384, 0.8324], ["O", 0.2269, 0.7039, 0.7205], ["Ti", 0.4353, 0.4391, 0.2095], ["Zn", 0.9122, 0.6376, 0.2172], ["O", 0.6759, 0.3548, 0.9865], ["Zn", 0.3359, 0.7256, 0.596], ["O", 0.0736, 0.6934, 0.3103], ["O", 0.5909, 0.5631, 0.8234], ["Zn", 0.7957, 0.0492, 0.5293], ["O", 0.1228, 0.0194, 0.0641], ["O", 0.7085, 0.3701, 0.4352], ["Zn", 0.3228, 0.4937, 0.4349], ["O", 0.1812, 0.3333, 0.9883], ["Zn", 0.7333, 0.4677, 0.2982], ["Zn", 0.3299, 0.8931, 0.2007], ["Zn", 0.85, 0.8291, 0.6629], ["O", 0.5364, 0.727, 0.1958], ["Zn", 0.8269, 0.7467, 0.9192], ["O", 0.2993, 0.9163, 0.601], ["O", 0.5676, 0.7196, 0.4522], ["Zn", 0.4299, 0.2006, 0.3428], ["Ti", 0.9187, 0.2308, 0.1822], ["O", 0.7151, 0.966, 0.3956], ["O", 0.5585, 0.1288, 0.0617], ["O", 0.8766, 0.5503, 0.3617], ["Zn", 0.8961, 0.0456, 0.8349], ["O", 0.446, 0.5169, 0.0608], ["O", 0.0718, 0.2241, 0.2757], ["O", 0.1001, 0.0788, 0.5636], ["O", 0.3082, 0.1339, 0.943], ["Zn", 0.3603, 0.2219, 0.8108]]}, "structure_after_r2scan": {"lattice_angstrom": [[11.441, -0.276, -0.076], [-0.276, 11.591, -0.047], [-0.076, -0.047, 11.426]], "sites_fractional": [["O", 0.3235, 0.8898, 0.8411], ["O", 0.4075, 0.1208, 0.491], ["O", 0.903, 0.9066, 0.9452], ["O", 0.6472, 0.9288, 0.1278], ["Ti", 0.6851, 0.7606, 0.1383], ["O", 0.2121, 0.5688, 0.9334], ["Zn", 0.8444, 0.8721, 0.3559], ["O", 0.7411, 0.752, 0.7602], ["Ti", 0.2897, 0.4322, 0.9789], ["O", 0.999, 0.9311, 0.3171], ["O", 0.3832, 0.5292, 0.5768], ["O", 0.4274, 0.565, 0.3038], ["Zn", 0.5416, 0.6009, 0.5848], ["O", 0.4266, 0.7118, 0.9156], ["Ti", 0.7163, 0.2352, 0.3843], ["O", 0.741, 0.5981, 0.1656], ["Ti", 0.5775, 0.731, 0.8178], ["Ti", 0.109, 0.837, 0.3702], ["Ti", 0.2406, 0.9734, 0.9501], ["Ti", 0.1497, 0.9455, 0.6437], ["Zn", 0.747, 0.5115, 0.0264], ["Zn", 0.8155, 0.6199, 0.5063], ["Zn", 0.9602, 0.938, 0.1192], ["Zn", 0.0279, 0.1893, 0.4591], ["O", 0.2838, 0.7119, 0.1712], ["Zn", 0.4243, 0.6736, 0.0788], ["Zn", 0.1859, 0.3413, 0.2625], ["O", 0.3203, 0.7283, 0.4291], ["Ti", 0.2719, 0.727, 0.8685], ["O", 0.9737, 0.2987, 0.0985], ["O", 0.0286, 0.6732, 0.8251], ["Zn", 0.9542, 0.412, 0.6793], ["O", 0.7884, 0.3814, 0.7312], ["O", 0.1654, 0.0309, 0.7821], ["Zn", 0.6413, 0.8584, 0.517], ["O", 0.2495, 0.2652, 0.7016], ["Zn", 0.7585, 0.555, 0.7682], ["Ti", 0.5213, 0.154, 0.6002], ["O", 0.1728, 0.8114, 0.9647], ["O", 0.7499, 0.1169, 0.8868], ["O", 0.493, 0.7381, 0.6827], ["O", 0.8209, 0.0056, 0.6811], ["Zn", 0.0351, 0.8368, 0.8767], ["Zn", 0.5221, 0.9269, 0.0046], ["O", 0.5724, 0.9014, 0.8514], ["O", 0.8438, 0.8068, 0.1889], ["O", 0.8682, 0.0785, 0.1394], ["O", 0.2287, 0.9408, 0.3269], ["O", 0.1012, 0.8164, 0.5241], ["O", 0.8514, 0.5893, 0.9229], ["O", 0.6774, 0.1826, 0.5436], ["Ti", 0.4565, 0.7236, 0.3483], ["Zn", 0.7241, 0.0602, 0.045], ["O", 0.0164, 0.8627, 0.7114], ["O", 0.5834, 0.404, 0.2211], ["O", 0.3935, 0.3876, 0.8498], ["O", 0.2413, 0.4629, 0.1481], ["Zn", 0.4368, 0.9434, 0.7255], ["O", 0.3483, 0.3494, 0.3291], ["Zn", 0.6668, 0.0128, 0.7622], ["O", 0.4591, 0.8961, 0.3278], ["Zn", 0.6713, 0.3807, 0.6002], ["Zn", 0.1674, 0.0719, 0.226], ["Zn", 0.065, 0.6927, 0.6547], ["O", 0.9758, 0.5606, 0.5865], ["Zn", 0.0276, 0.29, 0.945], ["Zn", 0.3592, 0.9621, 0.4496], ["O", 0.3714, 0.9549, 0.0643], ["Ti", 0.028, 0.5618, 0.9273], ["O", 0.5853, 0.1643, 0.312], ["O", 0.7803, 0.288, 0.2297], ["O", 0.8117, 0.7869, 0.5042], ["O", 0.3967, 0.3076, 0.0872], ["O", 0.4772, 0.1185, 0.7519], ["O", 0.572, 0.9774, 0.6129], ["O", 0.3335, 0.1251, 0.2231], ["Zn", 0.3744, 0.3961, 0.6741], ["O", 0.0349, 0.5904, 0.0998], ["Zn", 0.5357, 0.4495, 0.9224], ["Zn", 0.5964, 0.9961, 0.2808], ["Zn", 0.0272, 0.5441, 0.4266], ["Zn", 0.7519, 0.2773, 0.8528], ["O", 0.5133, 0.3132, 0.6228], ["O", 0.1603, 0.4963, 0.3474], ["O", 0.6649, 0.7405, 0.9876], ["Ti", 0.1694, 0.5985, 0.1968], ["Zn", 0.6388, 0.2797, 0.1232], ["O", 0.8677, 0.1703, 0.3994], ["Ti", 0.1103, 0.1871, 0.6998], ["O", 0.6968, 0.5522, 0.6041], ["O", 0.0012, 0.1812, 0.8203], ["Ti", 0.4034, 0.1518, 0.0833], ["O", 0.0294, 0.2854, 0.6004], ["O", 0.0067, 0.4303, 0.8469], ["O", 0.2296, 0.6995, 0.7169], ["Ti", 0.4346, 0.4362, 0.204], ["Zn", 0.9125, 0.6512, 0.2127], ["O", 0.6754, 0.367, 0.9767], ["Zn", 0.3378, 0.728, 0.5948], ["O", 0.0758, 0.695, 0.3004], ["O", 0.5999, 0.5728, 0.831], ["Zn", 0.7903, 0.0612, 0.527], ["O", 0.1232, 0.9992, 0.0759], ["O", 0.7037, 0.3806, 0.4312], ["Zn", 0.3187, 0.4994, 0.4253], ["O", 0.1906, 0.3206, 0.9583], ["Zn", 0.7297, 0.4781, 0.2927], ["Zn", 0.3284, 0.8803, 0.2055], ["Zn", 0.8525, 0.8412, 0.6594], ["O", 0.5377, 0.733, 0.1947], ["Zn", 0.8189, 0.7579, 0.9138], ["O", 0.305, 0.9154, 0.6039], ["O", 0.5714, 0.7144, 0.4537], ["Zn", 0.4234, 0.207, 0.3495], ["Ti", 0.9196, 0.2109, 0.2107], ["O", 0.7163, 0.9647, 0.3989], ["O", 0.5635, 0.1356, 0.0653], ["O", 0.8731, 0.5604, 0.3562], ["Zn", 0.9004, 0.045, 0.8359], ["O", 0.4456, 0.5139, 0.0554], ["O", 0.0825, 0.2065, 0.2938], ["O", 0.1013, 0.0746, 0.5681], ["O", 0.3134, 0.1247, 0.9495], ["Zn", 0.3621, 0.2163, 0.8197]]}, "run_times": ["r²SCAN and HSE06 on the channel's crystal in our DFT code (4 atoms): 11 s on 16 vCPUs (Intel Xeon).", "melt, quench and vibrations of the glass with PET-MAD, 6 runs (124 atoms): 2,600 to 3,142 s each on 4 vCPUs (AMD EPYC).", "r²SCAN relaxation of the glass in our DFT code, 6 runs (124 atoms): 195 to 1,601 s each on 16 vCPUs (AMD EPYC, Intel Xeon).", "levels of the glass in our DFT code, once with HSE06 and twice with dielectric-dependent PBE0, 6 runs (124 atoms): 443 to 730 s each on 16 vCPUs (AMD EPYC, Intel Xeon).", "melt and quench of the insulator on the channel with PET-MAD, 10 runs (308 atoms): 1,702 to 4,162 s each on 16 vCPUs (AMD EPYC).", "r²SCAN relaxation of the stack in our DFT code, 10 runs (398 atoms): 483 to 1,217 s each on 16 vCPUs (AMD EPYC, Intel Xeon)."]}